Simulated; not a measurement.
{"formula": "CuCoP2O7", "space_group": "P1", "property": "piezoelectric response", "method": {"name": "r²SCAN+U (U = 2.3 eV on Co), from the Berry phases and stresses of strained cells, the Born charges and the vibrations at Γ, at 0 K, with those charges from Berry phases, and with the electronic permittivity in HSE06, in its magnetic order", "program": "dft", "known_error": "In our tests of r²SCAN on three crystals like wurtzite, d₃₃ was 2 to 20% from the measured one, and a soft crystal's coefficients, or those whose electrons' and atoms' parts largely cancel, can be much further off; none of those tests was on a magnet."}, "notes": ["Perturbation theory here doesn't take r²SCAN with spin, so the electronic permittivity, on which k² and g rest in part, is HSE06's. In our tests HSE06's electronic permittivity was 5% below the measured one in MnO, and 7 to 25% below PBEsol+U's in four oxides.", "The coefficients are the independent ones of one domain, in Voigt's notation, with x along a and y in the plane of a and b. e is for a held strain, and d for a free crystal.", "The remaining notes are on the crystal's structure and ground state.", "r²SCAN binds monovalent Cu in oxides too weakly against divalent Cu and the metal, by about 0.1 eV for each Cu atom in our test against measurement. So it makes Cu₂O unstable against CuO and Cu, though the real one is stable.", "r²SCAN+U can choose the wrong magnetic order, or give one to a crystal that really has none.", "With a U, an order of the d orbitals can distort a crystal far more than it really does."], "caution": "Some of these results are doubtful; see the notes after them.", "values": {"largest_longitudinal_e_C_per_m2": 1.09, "largest_longitudinal_d_pC_per_N": null, "largest_shear_d_pC_per_N": null, "size_of_hydrostatic_d_pC_per_N": null, "largest_longitudinal_g_mV_m_per_N": null, "largest_thickness_coupling_k2_percent": 6.2, "largest_shear_thickness_coupling_k2_percent": null, "largest_clamped_film_e31f_C_per_m2": 2.57, "largest_harvesting_figure_GPa": null, "e_C_per_m2": {"e11": -0.39, "e12": 0.73, "e13": -0.65, "e14": 0.01, "e15": -0.6, "e16": 0.99, "e21": 0.08, "e22": 0.2, "e23": -0.08, "e24": -0.12, "e25": 0.19, "e26": -0.13, "e31": 0.27, "e32": -0.93, "e33": 0.78, "e34": -0.02, "e35": 0.11, "e36": -0.7}, "d_pC_per_N": null}, "structure": {"cell": {"a": 4.555, "b": 5.231, "c": 5.411, "alpha": 101.29, "beta": 100.87, "gamma": 101.12}, "sites": [["Cu", "1a", 0, 0, 0], ["Co", "1a", 0.9897, 0.6456, 0.4066], ["P", "1a", 0.4231, 0.5123, 0.895], ["P", "1a", 0.6038, 0.1, 0.4763], ["O", "1a", 0.2399, 0.6717, 0.7521], ["O", "1a", 0.243, 0.3541, 0.0467], ["O", "1a", 0.2905, 0.9322, 0.3093], ["O", "1a", 0.5323, 0.3089, 0.6952], ["O", "1a", 0.7277, 0.6955, 0.0681], ["O", "1a", 0.7874, 0.932, 0.6183], ["O", "1a", 0.7883, 0.2535, 0.3249]], "relaxed_in": "r²SCAN+U (U = 2.3 eV on Co)", "starting_structure": "a calculated one from the Materials Project"}, "ground_state": {"method": "r²SCAN+U", "program": "dft", "energy_above_hull_meV_per_atom": 25, "magnetic_order": "antiferromagnetic"}, "notes_on_the_results": {"notes": ["Elastic constants, with the atoms free and no field: C₁₁ = 160, C₁₂ = 116, C₁₃ = 80.9, C₂₂ = 191, C₂₃ = 131, C₃₃ = 156, C₄₄ = 68.3, C₅₅ = 51.9 and C₆₆ = 72.7 GPa, among others.", "The longitudinal e is largest in size along (x, y, z) = (−0.68, −0.68, 0.30), at −1.09 C/m². Of that, −0.02 comes from the electrons with the atoms held, and −1.07 from the atoms' shifts, to which the vibration at 58 cm⁻¹ (76% O and 17% Co, by kinetic energy) gives −0.75.", "A plate's most nearly longitudinal thickness vibration has a coupling k² of up to 6.2%, with the plate's normal along (x, y, z) = (0.90, −0.43, 0.09). Along it, the static permittivity with the cell held is 12.5, and the stiffness against stretching is 160 GPa. A shear thickness vibration's k² is too unsure to count as a result, since a small error in the forces would change it by more than a quarter.", "In a film that its substrate holds in the plane, the transverse coefficient e₃₁,f, which is the charge on its faces for a stretch in the plane, is up to 2.57 C/m² in size, with the film's normal along (x, y, z) = (−0.38, 0.39, 0.84). With that normal, e₃₁,f is −2.57 C/m² for a stretch along (x, y, z) = (0.47, 0.86, −0.19), against +0.61 for one across that. Of the −2.57, −0.02 comes from the electrons with the atoms held, and −2.55 from the atoms' shifts, to which the vibration at 58 cm⁻¹ (76% O and 17% Co, by kinetic energy) gives −2.42. Its square over the permittivity is too unsure to count as a result, since a small error in the forces would change that by more than a quarter.", "The strain coefficients d are too unsure to count one by one, since together they would change by more than a quarter with C₁₁, C₂₂, … C₆₆ each 1 GPa stiffer and the vibrations stiffer by their likely error. Most of that change comes from the vibrations, the lowest of which is at 58 cm⁻¹. So stiffened, the largest longitudinal d would be 25.7 pC/N, a plate's largest voltage coefficient g would be 179 mV m/N and the largest shear coefficient would be 44.9 pC/N. The hydrostatic coefficient is too unsure to count as a result, since a small error in the forces would change it by more than a quarter.", "Those oversensitive figures came out as follows: the shear k² 33.7%, e₃₁,f²/ε 54.3 GPa, the largest longitudinal d 57.5 pC/N, a plate's largest g 263.9 mV m/N, the largest shear coefficient 95.2 pC/N and the hydrostatic coefficient 22.9 pC/N.", "For comparison, the crystal was relaxed again and calculated wholly in PBEsol, with a U of 3.32 eV on Co and 7 eV on Cu. Its volume there is the same. That gives a largest longitudinal e of 0.98 C/m² and d of 10.8 pC/N. That relaxation, and any run in PBEsol with phonons or Berry phases, count in this record's times, but not in its values.", "The remaining notes are on the crystal's structure and ground state.", "The crystal's relaxation began in space group C2 with 11 atoms in the primitive cell, and didn't keep that symmetry.", "The crystal lies 25 meV per atom above another structure of this formula, one built by analogy with a form of ZnCoP₂O₇, in space group P2_1/c.", "The crystal has moments on Cu, which has no U, and in our tests on such compounds the gap in r²SCAN+U was typically a third of HSE06's."]}, "run_times": {"this_property": ["r²SCAN+U finite-difference Γ-point phonons with their ground state (22 atoms, 112 k-points, spin-polarised): 4.5 h on 16 vCPUs (AMD EPYC).", "r²SCAN+U finite-difference Γ-point phonons with their ground state (22 atoms, 450 k-points, spin-polarised): 5.8 h on 32 vCPUs (AMD EPYC).", "r²SCAN+U single point with Berry-phase polarisation, 80 runs (22 atoms, spin-polarised): from 2.1 min to 6.5 min (both of those: 168 k-points) on 16 vCPUs, summing to 6.2 h.", "HSE06 single point (22 atoms, 40 k-points, spin-polarised): 15 min on 16 vCPUs (AMD EPYC).", "HSE06 DFPT permittivity and Born charges with their ground state (22 atoms, 40 k-points, spin-polarised): 44 min on 32 vCPUs (AMD EPYC).", "PBEsol+U single point, 4 runs (22 atoms, spin-polarised): from 16 s (24 k-points, light settings) to 38 s (48 k-points) on 4 vCPUs (AMD EPYC), summing to 1.9 min.", "PBEsol+U single point (22 atoms, 168 k-points, spin-polarised): 26 s on 16 vCPUs (AMD EPYC).", "PBEsol+U search for the lowest filling of the orbitals, 2 runs (22 atoms, 18 k-points, spin-polarised, light settings): 23 to 62 s each on 4 vCPUs (AMD EPYC).", "PBEsol+U relaxation (22 atoms, 48 k-points, spin-polarised, 8 steps): 27 s on 16 vCPUs (AMD EPYC).", "PBEsol+U single point with band energies, 3 runs (22 atoms, 168 k-points, spin-polarised): from 26 s (bands at 30 k-points) to 46 s (bands at 153 k-points) on 16 vCPUs (AMD EPYC), summing to 1.8 min.", "PBEsol+U DFPT Γ-point phonons, permittivity and Born charges with their ground state (22 atoms, 112 k-points, 128-point k-mesh for the field's response in a reduced basis, spin-polarised): 2.8 h on 16 vCPUs (AMD EPYC).", "PBEsol+U single point with Berry-phase polarisation, 13 runs (22 atoms, 168 k-points, spin-polarised): 2.0 to 2.9 min each on 16 vCPUs (AMD EPYC), summing to 32 min.", "Together these used 439 vCPU-hours."]}}